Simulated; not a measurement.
{"formula": "YSiO2N", "space_group": "C2/c", "property": "point defect", "of": {"defect": "C on O's site", "site": ["O", "8f", 0.1641, 0.4841, 0.7028]}, "method": {"name": "HSE06 supercell at one k-point, with the atoms held where r²SCAN left them after a search in PBEsol, and corrected for its size", "program": "VASP 6.6.1, with our DFT code for the band gap and the permittivities, and pydefect 0.10.1 for the correction"}, "notes": ["The remaining notes are on the crystal's structure and ground state.", "The gap in r²SCAN is typically 20 to 30% too narrow, by our tests."], "caution": "Some of these results are doubtful; see the notes after them.", "structure": {"cell": {"a": 7.03, "b": 12.197, "c": 18.19, "beta": 90.86}, "sites": [["Y", "4a", 0, 0, 0], ["Y", "4e", 0, 0.0084, 0.25], ["Y", "4e", 0, 0.3186, 0.25], ["Y", "4e", 0, 0.6551, 0.25], ["Y", "8f", 0.0196, 0.3344, 0.5006], ["Si", "8f", 0.0798, 0.1722, 0.6288], ["Si", "8f", 0.205, 0.2106, 0.1211], ["Si", "8f", 0.2161, 0.4562, 0.125], ["O", "8f", 0.1383, 0.1535, 0.1982], ["O", "8f", 0.1435, 0.1555, 0.042], ["O", "8f", 0.1641, 0.4841, 0.7028], ["O", "8f", 0.1663, 0.483, 0.5465], ["O", "8f", 0.1942, 0.1769, 0.708], ["O", "8f", 0.1966, 0.175, 0.5516], ["N", "8f", 0.0421, 0.0524, 0.8732], ["N", "8f", 0.0538, 0.2888, 0.8746], ["N", "8f", 0.0966, 0.3355, 0.123]], "relaxed_in": "r²SCAN", "starting_structure": "a measured one from the Crystallography Open Database"}, "values": {"host_band_gap_eV": 5.77, "stable_charges": null, "transition_levels": [{"charges": "+4/+2", "above_valence_band_eV": 1.65, "below_conduction_band_eV": 4.12}, {"charges": "+2/+1", "above_valence_band_eV": 2.24, "below_conduction_band_eV": 3.53}, {"charges": "+1/-2", "above_valence_band_eV": null, "below_conduction_band_eV": null}]}, "ground_state": {"method": "r²SCAN", "program": "our DFT code", "energy_above_hull_meV_per_atom": 0, "magnetic_order": "none"}, "notes_on_the_results": {"notes": ["By its imaginary polar vibration the perfect crystal would distort at 0 K, and these numbers are for the undistorted form.", "Charges from +4 to −2 were calculated, in a supercell of 180 atoms whose images lie 12.2 Å apart. There, at one mean-value k-point, away from Γ, VASP relaxed 26 defect structures with PBEsol, and then, with r²SCAN, the best at each charge that the defect held. A relaxation stops, often at its first step in the second functional, once it is predicted to gain under 4 meV more in the first or 8 meV in the second, and that gain is counted. One that runs out of steps may have up to 50 meV left. The size correction (after Kumagai and Oba) uses a static permittivity taken as 11 to 32 by axis. In our DFT code's perturbation theory with r²SCAN a polar vibration is imaginary, at 31i cm⁻¹, so the crystal has no static permittivity of its own, and that vibration is taken as real and very soft. Of three sites it is on the one that is lowest at a charge of −2, by 0.03 and 0.22 eV in PBEsol. Its other charges were started only there, and on another site its levels may differ. Of the six sites that O has, only three were calculated.", "VASP then ran HSE06 on seven of the defect's structures and on the perfect cell, with the atoms held. Those are the states that were stable in r²SCAN or might become so, and the hybrid hasn't tested any other charge. The valence-band top is the perfect cell's highest level, moved by r²SCAN's step from its k-point to the true top, and the gap of 5.8 eV is HSE06's by our DFT code.", "The study in r²SCAN has these doubts. The closed shell at a charge of 0 came out unstable beside a stable open one, from whose structure it wasn't started. So a lower form or spin of it may have been missed, and its energy and levels aren't settled. That charge may be the lowest in mid-gap, so the energy there isn't settled. The hybrid ran only on its structures, so a level beside a charge of 0 isn't settled here either.", "As the Fermi level rises through the gap, the defect's charge seems to go from +4 to +2, then +1, then −2. (+4/+2) lies 1.65 eV above the valence-band top and 4.12 eV below the conduction-band bottom. It takes more than one electron at once (negative U), and there the charge +3 lies 0.11 eV higher. (+2/+1) lies 2.24 eV above the valence-band top and 3.53 eV below the conduction-band bottom. (+1/−2) isn't settled, and came out 2.99 eV above the valence-band top and 2.78 eV below the conduction-band bottom. It takes more than one electron at once (negative U), and there the charge 0 lies 0.24 eV higher and −1 lies 0.05 eV higher.", "Counting from the valence-band top, the study from r²SCAN's energies, in the same gap, has (+4/+3) at 1.40 eV; (+3/+2) at 1.58 eV; (+2/+1) at 2.29 eV; (+1/−1) at 2.96 eV; (−1/−2) at 3.01 eV. Not all of that study's levels are settled.", "At a charge of −2, it has 1 Si at 1.74 Å and 3 Y at 2.20 to 2.33 Å, where O had 1 Si at 1.64 Å and 2 Y at 2.23 to 2.50 Å. At a charge of +1, with one unpaired electron and 76% of the atoms' spin on one C, it has 1 N at 1.49 Å and 1 Y at 2.32 Å, where O had 1 Si at 1.64 Å and 1 Y at 2.23 Å (of which 1 Si is now 1.85 Å away), and lies 1.5 Å off the site. At a charge of +2, with two unpaired electrons and 61% of the atoms' spin on one C, it has 1 N at 1.39 Å, where O had 1 Si at 1.64 Å and 1 Y at 2.23 Å (of which 1 Y is now 2.45 Å away and 1 Si is now 1.90 Å away), and lies 1.6 Å off the site. At a charge of +4, it has 1 O at 1.30 Å and 1 N at 1.41 Å, where O had 1 Si at 1.64 Å and 1 Y at 2.23 Å (of which 1 Y is now 2.58 Å away and 1 Si is now 1.96 Å away), and lies 1.3 Å off the site, and one O atom has moved 1.9 Å towards the defect's site.", "At a charge of +4, HSE06 leaves a force of 0.8 eV/Å, net of any in the perfect cell, on an atom, so that state might gain up to some tenths of an eV by relaxing.", "No charge more positive than +4 was calculated, though it may reach one, so a level may be missing. Each charge's spin was chosen at a k-point that splits degenerate levels, and in PBEsol unless another came close there, so a higher one may be the true one. Only the nearest neighbours are listed, so longer bonds may be left out.", "HSE06 often makes so wide a gap too narrow, by a few tenths of an eV or, in the widest, by over 2 eV, so levels may lie further from one edge or both than is given, and one just inside the true gap may be missed."], "on_the_method": {"known_error": "Only two deep acceptors' levels were checked, which were 0.06 and 0.13 eV deeper than measured."}}, "run_times": {"this_property": ["Our DFT code, r²SCAN single point (60 atoms, 12 k-points): 6 s on 16 vCPUs (AMD EPYC).", "Our DFT code, HSE06 single point with band energies (60 atoms, 9 k-points, bands at 4 k-points): 9.0 min on 16 vCPUs (AMD EPYC).", "Our DFT code, r²SCAN single point with band energies (60 atoms, 30 k-points, bands at 4 k-points): 13 s on 16 vCPUs (AMD EPYC).", "Our DFT code, r²SCAN DFPT Γ-point phonons, permittivity and Born charges with their ground state (60 atoms, 12 k-points, further k-points of its own for the field's response): 3.6 min on 16 vCPUs (AMD EPYC).", "pydefect, finite-size charge corrections, 35 runs: 2 to 4 s each on 4 vCPUs, summing to 96 s.", "Its runs, timed or not, include those on the perfect crystal, and the semilocal search for the defect's structures."]}}